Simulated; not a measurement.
{"formula": "Sr2ErMoO6", "space_group": "P2_1/c", "property": "electronic permittivity and Born charges", "method": {"name": "HSE06 perturbation theory, with the ions held, on the structure from r²SCAN+U (U = 2.7 eV on Mo), in its magnetic order", "program": "our DFT code", "known_error": "In our tests of HSE06 on 15 magnetic insulators, beside four in which it gave no value or didn't finish, the electronic permittivity was typically 6% from the measured one, and no crystal's mean error was much over 10%, except in two compounds of Eu, whose values were 20 and 51% too high, but no tested crystal had 4f in the core or had a moment on a 4d or 5d metal."}, "notes": ["The indices and the reflectance, at normal incidence, hold well below the gap and above the vibrations, and the polarisability is by Clausius and Mossotti's relation. A single permittivity is a mean over directions, and the single index and the reflectance follow from the mean electronic permittivity. The principal indices are listed lowest first, and the birefringence is their spread.", "Tensors have x along a and y in the plane of a and b, and a Born tensor is that of the atom at its site's listed position, with a row for each direction of the field. An element's sites are numbered in the structure's order.", "The structure's stability wasn't tested in HSE06.", "The remaining notes are on the crystal's structure and ground state.", "Er is calculated as trivalent, with its 4f electrons held in the core, so their moment and levels are left out. Its PAW file is pslibrary's, regenerated with an added f projector that was set by agreement with VASP.", "The gap in r²SCAN+U may be too narrow, but a U on Mo or W can also open a gap in a crystal that is really a metal.", "r²SCAN+U can choose the wrong magnetic order, or give one to a crystal that really has none.", "A U can give moments to a compound with one d electron that really has none, as it does the metal SrVO₃, and VO₂, whose ions really pair."], "caution": "Some of these results are doubtful; see the notes after them.", "values": {"electronic_permittivity": 4.48, "refractive_index": 2.12, "principal_refractive_indices": [2.104, 2.109, 2.137], "birefringence": 0.033, "reflectance_below_the_gap": 0.128, "electronic_polarisability_Å3_per_formula_unit": 17.6, "electronic_permittivity_tensor": [[4.46, 0, -0.03], [0, 4.43, 0], [-0.03, 0, 4.56]], "born_charges_e": [{"site": "Sr", "mean": 2.5, "tensor": [[2.57, -0.21, -0.07], [-0.09, 2.48, 0.03], [0.04, 0.08, 2.46]]}, {"site": "Er", "mean": 4.74, "tensor": [[4.8, -0.31, 0.5], [0.41, 4.64, 0.11], [-0.43, 0.22, 4.77]]}, {"site": "Mo", "mean": 6.48, "tensor": [[6.86, 0.38, -0.34], [0.63, 6.48, -0.21], [0.04, -0.04, 6.09]]}, {"site": "O1", "mean": -2.67, "tensor": [[-1.93, -0.07, -0.33], [-0.14, -1.66, 0.16], [-0.26, 0.03, -4.41]]}, {"site": "O2", "mean": -2.77, "tensor": [[-3.55, 1.45, 0.23], [1.47, -2.97, -0.16], [0.23, -0.11, -1.79]]}, {"site": "O3", "mean": -2.67, "tensor": [[-2.92, -1.2, 0.09], [-1.34, -3.4, 0.22], [0.19, 0.24, -1.69]]}]}, "structure": {"cell": {"a": 5.75, "b": 5.797, "c": 10.004, "beta": 124.53}, "sites": [["Sr", "4e", 0.2561, 0.0351, 0.7522], ["Er", "2a", 0, 0, 0], ["Mo", "2d", 0.5, 0, 0.5], ["O", "4e", 0.1916, 0.018, 0.2622], ["O", "4e", 0.2623, 0.6907, 0.0329], ["O", "4e", 0.3426, 0.2191, 0.0389]], "relaxed_in": "r²SCAN+U (U = 2.7 eV on Mo)", "starting_structure": "a calculated one from the Materials Project"}, "ground_state": {"method": "r²SCAN+U", "program": "our DFT code", "energy_above_hull_meV_per_atom": 0, "magnetic_order_without_4f_moments": "ferromagnetic"}, "notes_on_the_results": {"notes": ["Where the gap without exact exchange is narrow or closed, as it is here, HSE06's electronic permittivity can be far off."]}, "run_times": {"this_property": ["Our DFT code, HSE06 single point (20 atoms, 36 k-points, spin-polarised): 5.1 min on 16 vCPUs (AMD EPYC).", "Our DFT code, HSE06 DFPT permittivity and Born charges with their ground state (20 atoms, 36 k-points, 144-point k-mesh for the field's response in a reduced basis, 2×2×2 k-mesh for the exact exchange in that response, spin-polarised): 92 min on 32 vCPUs (AMD EPYC).", "Together these used 50 vCPU-hours."]}}